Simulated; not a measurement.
{"formula": "VW4O12", "space_group": "Fmmm", "property": "altermagnetism and spin splitting", "method": {"name": "r²SCAN+U (U = 1 eV on V and 3 eV on W)", "program": "dft", "known_error": "Its classing of a given order agreed with a second analysis for all 137 antiferromagnets in our tests, so it is as sure as the calculated order and structure."}, "notes": ["These values belong to the calculated collinear order, which may well not be the real one, and another order would have others.", "The values leave out spin–orbit coupling.", "The remaining notes are on the crystal's structure and ground state.", "The magnetic orders were compared without spin–orbit coupling, which is strong on W, and can change which is lowest.", "r²SCAN+U can choose the wrong magnetic order, or give one to a crystal that really has none.", "With a U, an order of the d orbitals can distort a crystal far more than it really does."], "caution": "The crystal's structure or ground state is in some doubt; see the notes after the results.", "structure": {"cell": {"a": 7.252, "b": 10.361, "c": 11.047}, "sites": [["V", "4a", 0, 0, 0], ["W", "8d", 0.25, 0, 0.25], ["W", "8e", 0.25, 0.25, 0], ["O", "8h", 0, 0.3063, 0], ["O", "8i", 0, 0, 0.2993], ["O", "32p", 0.1804, 0.1213, 0.1158]], "relaxed_in": "r²SCAN+U (U = 1 eV on V and 3 eV on W)", "starting_structure": "a calculated one from the Alexandria database"}, "values": {"is_altermagnet": false, "largest_spin_moment_within_a_sphere_μB": 1.83}, "ground_state": {"method": "r²SCAN+U", "program": "dft", "energy_above_hull_meV_per_atom": 98, "magnetic_order": "antiferromagnetic", "kind_of_order_is_decided_in_this_method": false}, "notes_on_the_results": {"notes": ["In the calculated order, spins are parallel out to 3.63 Å, and opposed in all of the W1–W1 pairs at 5.18 Å and in none at 5.52 Å. An element's sites are numbered as they come in the structure. The real crystal's pattern can be another.", "It isn't an altermagnet, since a translation takes one spin's atoms to the other's, which makes the two spins' bands the same at every k-point. None of the orders that were searched is one.", "The remaining notes are on the crystal's structure and ground state.", "The crystal's relaxation began in space group I4/mmm with 17 atoms in the primitive cell, and didn't keep that symmetry.", "The magnetic order is undecided, since the lowest states are too close to rank with confidence.", "The crystal comes out as a metal with its U, which suits insulators: a U favours moments, and an order of charges or orbitals that would open a gap can be missed."]}}